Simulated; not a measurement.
{"formula": "Ca3Co4P4", "space_group": "I-43m", "property": "Bader charges", "method": {"name": "r²SCAN, with Bader's analysis of the density", "program": "our DFT code", "known_error": "In our tests on over 100 crystals, our DFT code's and VASP's mean charges of an element differed by 0.01 e in the median, and by about 0.3 e at most, in perchlorates, where our DFT code's match a calculation with all the electrons."}, "notes": ["A Bader charge is not an oxidation state: in a salt it's usually smaller, and in an alloy it also counts how the atoms share the space.", "Our own script averages the atoms' charges, and gives any maximum of the density on a bond between two like atoms of a non-metal or metalloid to those atoms.", "Electrons between the atoms, as in an electride, count as an atom's unless the density has a maximum there.", "The remaining notes are on the crystal's structure and ground state.", "r²SCAN puts the magnetic metals Cr, Fe and Co too low in energy beside many of their compounds, so one that has been made can seem unstable, most of all where that element is among its competing phases.", "r²SCAN can give a metal moments that are too large, or that the real one lacks, and can choose the wrong order."], "caution": "The crystal's structure or ground state is in some doubt; see the notes after the results.", "values": {"mean_charges_e": {"Ca": 1.36, "Co": -0.03, "P": -0.99}, "mean_basin_volumes_Å3": {"Ca": 12.7, "Co": 12.2, "P": 20.5}}, "structure": {"cell": {"a": 6.967}, "sites": [["Ca", "6b", 0, 0.5, 0.5], ["Co", "8c", 0.1343, 0.1343, 0.1343], ["P", "8c", 0.315, 0.315, 0.315]], "relaxed_in": "r²SCAN", "starting_structure": "a calculated one from the Alexandria database"}, "ground_state": {"method": "r²SCAN", "program": "our DFT code", "energy_above_hull_meV_per_atom": 42, "magnetic_order": "ferromagnetic", "kind_of_order_is_decided_in_this_method": false}, "notes_on_the_results": {"notes": ["The remaining notes are on the crystal's structure and ground state.", "The magnetic order is undecided, since the lowest states are too close to rank with confidence."]}, "run_times": {"this_property": ["Our DFT code, r²SCAN single point with Bader charges (11 atoms, 8×8×8 k-mesh, spin-polarised): 60 s on 4 vCPUs (AMD EPYC)."]}}